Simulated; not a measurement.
{"formula": "EuAg2SiS4", "space_group": "I222", "property": "refractive index and optical absorption", "method": {"name": "r²SCAN by independent particles, moved to HSE06's gap, without excitons, local fields, phonons or spin–orbit coupling", "program": "dft", "known_error": "We have no test on magnets, and in our tests on 54 other crystals with direct gaps over 1.2 eV, it missed the refractive index measured below the gap by 3% on average."}, "notes": ["The onsets share the error of HSE06's gap. In our tests on three rock-salt chalcogenides of divalent europium, HSE06's gap was 1 to 1.5 eV narrower than the measured one, and we have no test on its other compounds.", "The remaining notes are on the crystal's structure and ground state.", "r²SCAN can make the volume of a compound of divalent Eu 5% too small.", "r²SCAN puts europium's filled 4f states too high, so the real gap may be much wider than r²SCAN's.", "r²SCAN can choose the wrong magnetic order, or give one to a crystal that really has none."], "caution": "Some of these results are doubtful; see the notes after them.", "structure": {"cell": {"a": 6.78, "b": 6.811, "c": 7.491}, "sites": [["Ag", "4i", 0, 0, 0.2958], ["Eu", "2b", 0.5, 0, 0], ["Si", "2d", 0, 0.5, 0], ["S", "8k", 0.1823, 0.3159, 0.1604]], "relaxed_in": "r²SCAN", "starting_structure": "a calculated one from the Open Quantum Materials Database"}, "values": {"refractive_index_at_long_wavelengths": 2.41, "electronic_permittivity": 5.81, "refractive_index_at_589_nm": 2.61, "refractive_index_at_589_nm_by_polarisation": {"along a": 2.65, "along b": 2.66, "along c": 2.53}, "birefringence_at_long_wavelengths": 0.127, "birefringence_at_589_nm": 0.122, "abbe_number": null, "onset_of_direct_absorption_at_1_per_μm_eV": 2.26, "onset_above_band_gap_eV": 0.67, "onset_of_direct_absorption_at_10_per_μm_eV": 3.87, "direct_absorption_at_589_nm_per_μm": 0.32, "efficiency_of_an_ideal_solar_cell_0.5_μm_thick_by_direct_absorption_percent": 12.5}, "ground_state": {"method": "r²SCAN", "program": "dft", "energy_above_hull_meV_per_atom": 0, "magnetic_order": "ferromagnetic", "kind_of_order_is_decided_in_this_method": false}, "notes_on_the_results": {"notes": ["Every transition is moved up by 1.14 eV, which makes the least direct gap 1.88 eV, as in HSE06. The band gap in HSE06 is 1.59 eV, and without phonons nothing is absorbed between the two.", "The transition across r²SCAN's least direct gap, at Γ, is weak: its Kane energy 2|p|²/m is 0.02 eV, as a mean over polarisations (0.03 along a, 0.01 along b and 0.02 along c). That is summed over the 7 transitions within about 0.03 eV of the lowest. The first transition at that point whose mean Kane energy is 1 eV or more lies 2.19 eV higher.", "Direct absorption that is under 1 per μm, but can still matter in a thick piece, begins at the least direct gap of 1.88 eV.", "Some polarisation reaches 1 per μm at 2.18 eV, and at 2.30 eV all of them do, a spread of 0.12 eV. By axis, it is first reached at 2.30 eV along a, 2.26 eV along b and 2.18 eV along c.", "Up to 9 eV, the mean ε₂, smoothed by 0.1 eV, has peaks of 1.2 at 2.5 eV, 8.1 at 6.0 eV and 8.0 at 7.2 eV.", "Light of 589 nm lies above the direct gap, so the index there is the real part of a complex one, which we haven't tested and which can change fast with the wavelength. The mean index doesn't rise from 656 nm to 486, where it is 2.54 and 2.50, so it has no Abbe number.", "Sunlight (AM1.5G) offers 25.8 mA/cm² above the band gap of 1.59 eV, of which a film 500 nm thick on a mirror, with no reflection at its front, absorbs 10.7 by direct transitions. With only the radiative loss of a perfect absorber with that gap, a film's efficiency would be 12.5%. That is as uncertain as the absorption near the edge.", "The shift exceeds the gap that it corrects, so the strength of the absorption near the edge is uncertain. Where that absorption is strong, the index is uncertain too, even at long wavelengths. In a magnet one shift for all transitions is crude, and those within an ion's own shell, which colour many such crystals, are missing. r²SCAN misplaces the f levels of Eu, so the transitions from or to them are unreliable.", "The remaining notes are on the crystal's structure and ground state.", "The magnetic order is undecided, since the lowest states are too close to rank with confidence."]}, "run_times": {"this_property": ["HSE06 single point with band energies (8 atoms, 45 k-points, bands at 8 k-points, spin-polarised): 52 s on 16 vCPUs (Intel Xeon).", "r²SCAN single point with independent-particle optics (8 atoms, 256 k-points, 91 bands, k·p interpolation between the k-points, spin-polarised): 2.7 min on 4 vCPUs (Intel Xeon).", "r²SCAN single point with independent-particle optics (8 atoms, 256 k-points, 1 k-point for the optics, 25 empty bands, spin-polarised): 76 s on 4 vCPUs (Intel Xeon).", "Together these used 30 vCPU-minutes."]}}